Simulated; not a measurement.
{"formula": "Ag3OsBr2F6", "space_group": "C2/m", "property": "Bader charges", "method": {"name": "r²SCAN, with Bader's analysis of the density", "program": "our DFT code", "known_error": "In our tests on over 100 crystals, our DFT code's and VASP's mean charges of an element differed by 0.01 e in the median, and by about 0.3 e at most, in perchlorates, where our DFT code's match a calculation with all the electrons."}, "notes": ["Sites are numbered by element in the order of the structure's list, and are given only where an element's atoms differ by 0.05 e or more.", "A Bader charge is not an oxidation state: in a salt it's usually smaller, and in an alloy it also counts how the atoms share the space.", "Our own script averages the atoms' charges, and gives any maximum of the density on a bond between two like atoms of a non-metal or metalloid to those atoms.", "The values leave out spin–orbit coupling.", "The remaining notes are on the crystal's structure and ground state.", "With spin–orbit coupling a gap in r²SCAN is usually too narrow, so it needn't be nearer the real one than the gap without.", "The magnetic orders were compared without spin–orbit coupling, which is strong on Os, and can change which is lowest.", "r²SCAN can choose the wrong magnetic order, or give one to a crystal that really has none."], "caution": "The crystal's structure or ground state is in some doubt; see the notes after the results.", "values": {"mean_charges_e": {"Ag": 0.62, "Os": 2.72, "Br": -0.42, "F": -0.62}, "charges_of_unlike_sites_e": {"Ag1": 0.67, "Ag2": 0.6}, "mean_basin_volumes_Å3": {"Ag": 21.8, "Os": 10.6, "Br": 31.5, "F": 14.2}}, "structure": {"cell": {"a": 13.687, "b": 7.046, "c": 4.649, "beta": 91.29}, "sites": [["Ag", "2a", 0, 0, 0], ["Ag", "4f", 0.25, 0.25, 0.5], ["Os", "2d", 0, 0.5, 0.5], ["Br", "4i", 0.1867, 0, 0.1353], ["F", "4i", 0.3876, 0, 0.7289], ["F", "8j", 0.0603, 0.3069, 0.725]], "relaxed_in": "r²SCAN", "starting_structure": "a calculated one from the Alexandria database"}, "ground_state": {"method": "r²SCAN", "program": "our DFT code", "energy_above_hull_meV_per_atom": 0, "magnetic_order": "antiferromagnetic"}, "notes_on_the_results": {"notes": ["The remaining notes are on the crystal's structure and ground state.", "Without a U, the gap in r²SCAN of a compound with moments on an open d shell can be several times too narrow."]}, "run_times": {"this_property": ["Our DFT code, r²SCAN single point with Bader charges (24 atoms, 96 k-points, spin-polarised): 63 s on 16 vCPUs (Intel Xeon)."]}}